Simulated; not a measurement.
{"material": "amorphous SiO₂/largely crystalline HfO₂ with an oxide layer of 75% Be and 25% Ga", "family": "dipole layers between amorphous silica and largely crystalline hafnia", "design": {"dopant": "Ga", "codopant": "Be", "share": 75}, "added_cations_1e14_per_cm2": {"Be": 5.44, "Ga": 1.81}, "method": "Learned potentials made this structure. NEP89 quenched the two films, and PET-MAD relaxed them, and then, with every mass set to 25 u, melted the middle of the stack at 5000 K, held it at 3200 K for 4.5 ps, cooled it to 1400 K in 9 ps and then to 100 K, and relaxed it. r²SCAN at 500 eV (PAW, Γ point, dipole correction) then relaxed it for up to 12 steps, towards 0.12 eV/Å. Atoms tagged 0 stayed where the potentials put them, and those tagged 2 moved as one body. The undoped stacks' and crystalline oxides' values were calculated beforehand in the DFT code, with the same PAW files. A threshold shift is the vacuum step of a blank, which is the same stack with a layer of HfO₂, less this stack's.", "check_against_measurements": "This method missed its check: for six elements, differences between mean shifts were 0.32 V off, where 0.25 was allowed and predicting no change gives 0.44. That supports a large change's direction, and not its size. The other quantities are unchecked. No measured shift was compared for Be. No measured shift was compared for Ga.", "limits": "There is no silicon channel, gate metal or fixed charge, and the layer was put at the interface by hand. The potentials have no explicit long-range electrostatics. PET-MAD's energies favour large dipoles more than r²SCAN's do, so it probably exaggerates differences between layers. The slab's free faces can set its gap. The melt's height is fixed by an assumed volume for each oxide, which the added thickness mostly repeats.", "note": "This is one small glass. Its step scatters from glass to glass by 0.6 to 1.2 V, depending on the layer, so only the mean of many is a prediction. A state's shares are as the DFT code divides it among the atoms, and another division would give other shares.", "zero_of_the_shifts": "The blank only adds HfO₂ to HfO₂, which should shift nothing, yet its vacuum step lies 0.26 ± 0.05 V from that of the stack with no layer, for an unknown cause. So the zero of these shifts is unsure by about that much, and those from the blank were mostly more negative than the measured ones.", "threshold_shift_of_all_cells_V": {"mean": 0.144, "standard_error": 0.078, "cells": 127, "mean_from_the_stack_with_no_layer": 0.412}, "r2SCAN": {"vacuum_step_hafnia_less_silica_eV": -0.522, "slab_gap_eV": 4.285, "highest_filled_state_shares": {"Si": 0.0, "O": 0.95, "Hf": 0.05, "Be": 0.0, "Ga": 0.0}, "lowest_empty_state_shares": {"Si": 0.14, "O": 0.62, "Hf": 0.02, "Be": 0.03, "Ga": 0.19}, "threshold_shift_V": -0.851, "largest_force_left_eV_per_angstrom": 0.06, "dopants": {"Be": {"effective_coordination_number": 3.04, "oxygen_bond_angstrom": 1.574, "share_of_its_oxygens_on_Si": 0.5, "share_of_its_oxygens_on_Hf": 0.5}, "Ga": {"effective_coordination_number": 3.31, "oxygen_bond_angstrom": 1.811, "share_of_its_oxygens_on_Si": 0.71, "share_of_its_oxygens_on_Hf": 0.14}}, "Si_O_Si_bridges": 41, "oxygens_on_one_Si": 14, "O_O_bonds": 0}, "structure_from_the_learned_potentials": {"cell_angstrom": [10.5, 10.5, 28.0], "elements": "Si Si Si O Si O Si O O O O Si Si Si Si O O Si O Si Si O O Si O Si O O Si O O Si O Si O Si Si O Si Si Si O O O O O O O O Si O O O O Si O O O O O O O O O O O O O O O O O O Hf Hf O O O O O O O O O Hf O O O O O O O O Hf O O O Hf O Hf O O Hf O Hf Hf Hf O O O Hf O O Hf Hf O O Hf O O Hf Hf O O O Hf Hf O O Hf Hf O Hf O O O O Hf Hf O O Hf O O Be Be Be Ga O O O Be O Ga O Be Be O O O O", "tags": "10111100011101110101110110100110100001000111000001010100100100000101011121111211211122212221211122121122112222222211222211212111121121211212122111111111111111111", "positions_angstrom": [[2.803, 6.587, 11.592], [4.583, 10.281, 6.268], [5.513, 5.958, 11.173], [9.027, 1.91, 12.76], [9.38, 8.501, 14.135], [8.212, 4.096, 10.326], [7.96, 3.932, 8.654], [3.571, 0.845, 5.51], [2.392, 4.998, 7.772], [4.255, 0.386, 12.494], [5.87, 6.802, 9.848], [8.472, 5.456, 11.326], [2.43, 1.911, 6.027], [3.068, 0.887, 11.517], [4.952, 2.869, 10.66], [3.087, 0.502, 9.944], [4.439, 0.126, 7.871], [1.674, 4.569, 13.805], [9.932, 1.533, 7.527], [9.909, 2.604, 13.929], [4.405, 0.9, 14.079], [4.382, 6.644, 12.086], [4.771, 2.489, 9.049], [0.927, 9.116, 11.654], [5.115, 4.464, 10.792], [3.667, 1.329, 8.673], [3.008, 6.322, 9.981], [2.744, 3.464, 5.599], [8.448, 7.494, 6.825], [8.824, 6.918, 14.124], [1.64, 0.103, 11.982], [3.612, 7.319, 6.555], [2.003, 5.512, 12.472], [7.721, 10.218, 6.087], [0.664, 5.128, 5.907], [2.115, 6.365, 8.604], [6.062, 6.389, 8.294], [2.842, 1.17, 14.437], [2.249, 4.91, 6.148], [8.604, 1.15, 8.38], [9.87, 1.815, 5.923], [3.511, 2.488, 11.406], [0.088, 8.789, 10.295], [8.812, 6.731, 10.397], [9.361, 3.34, 5.586], [0.924, 1.578, 5.458], [7.606, 2.42, 8.196], [9.434, 7.773, 8.103], [8.337, 8.736, 5.785], [9.997, 7.458, 9.549], [4.711, 6.505, 7.434], [6.262, 2.156, 11.273], [7.852, 10.403, 7.699], [5.093, 2.225, 14.714], [9.651, 4.77, 6.329], [9.295, 4.494, 7.902], [0.648, 6.376, 9.274], [6.132, 10.405, 5.742], [3.072, 6.178, 5.499], [9.505, 5.161, 12.439], [4.128, 8.732, 5.969], [7.008, 7.414, 7.519], [8.808, 6.131, 5.995], [6.715, 4.896, 8.283], [2.352, 7.602, 7.565], [10.384, 8.984, 12.888], [8.712, 0.802, 5.343], [2.131, 8.051, 11.742], [2.51, 1.845, 7.654], [8.852, 1.045, 9.966], [6.954, 5.878, 12.076], [5.313, 10.137, 14.594], [8.621, 1.68, 22.583], [3.146, 6.956, 18.404], [5.639, 1.606, 17.253], [2.968, 8.9, 14.508], [10.473, 1.498, 15.021], [8.591, 3.431, 20.629], [1.596, 3.401, 16.93], [9.759, 5.155, 18.97], [0.936, 8.666, 22.657], [1.53, 10.369, 16.704], [9.606, 6.873, 17.002], [1.988, 5.192, 18.659], [4.746, 5.168, 21.113], [8.625, 8.673, 22.593], [8.588, 10.42, 20.637], [4.571, 6.767, 16.977], [5.865, 3.422, 20.817], [3.375, 1.673, 22.595], [8.594, 6.93, 20.627], [4.487, 1.778, 18.966], [0.621, 6.925, 20.827], [2.985, 3.399, 18.483], [7.173, 1.706, 18.709], [7.199, 5.277, 18.325], [3.377, 8.664, 22.583], [7.335, 6.922, 22.209], [9.563, 10.429, 17.179], [10.001, 5.177, 21.114], [6.498, 10.256, 17.328], [8.076, 9.407, 14.174], [7.33, 3.426, 22.209], [3.342, 6.902, 20.635], [8.447, 6.864, 18.598], [0.391, 8.594, 17.32], [10.001, 8.672, 21.126], [3.336, 10.425, 20.638], [3.336, 3.413, 20.629], [3.375, 5.16, 22.589], [10.002, 1.674, 21.121], [0.934, 1.674, 22.651], [0.932, 5.174, 22.647], [7.333, 10.424, 22.217], [3.058, 10.472, 18.444], [1.65, 6.949, 16.966], [0.613, 3.424, 20.831], [2.086, 10.42, 22.226], [6.186, 8.67, 22.641], [0.614, 10.421, 20.843], [8.323, 3.396, 18.494], [5.566, 5.098, 17.148], [6.18, 5.173, 22.638], [5.852, 7.909, 14.261], [8.622, 5.181, 22.58], [0.542, 5.189, 17.152], [1.555, 10.197, 14.706], [1.866, 1.618, 18.652], [6.99, 3.232, 16.711], [2.085, 6.916, 22.22], [8.197, 10.384, 18.552], [4.547, 8.797, 18.894], [4.744, 1.674, 21.119], [9.728, 8.612, 19.015], [6.182, 1.679, 22.642], [9.69, 1.757, 18.97], [9.644, 3.465, 17.029], [4.753, 8.668, 21.116], [0.317, 1.712, 17.202], [5.86, 10.423, 20.832], [2.002, 8.72, 18.644], [2.085, 3.42, 22.218], [5.867, 6.918, 20.818], [4.506, 5.037, 18.939], [3.945, 3.226, 15.211], [7.624, 3.93, 15.447], [9.656, 5.355, 14.004], [6.977, 6.53, 14.07], [7.198, 8.423, 18.621], [8.902, 3.829, 14.543], [4.078, 0.431, 16.869], [5.877, 9.032, 18.119], [6.698, 5.214, 15.264], [8.067, 2.024, 11.275], [4.312, 3.464, 16.81], [4.47, 8.742, 14.486], [6.603, 9.301, 14.369], [0.775, 3.283, 13.318], [3.051, 4.194, 14.506], [0.0, 8.767, 15.271], [0.576, 5.345, 14.798]]}, "structure_after_r2SCAN": {"cell_angstrom": [10.5, 10.5, 28.0], "elements": "Si Si Si O Si O Si O O O O Si Si Si Si O O Si O Si Si O O Si O Si O O Si O O Si O Si O Si Si O Si Si Si O O O O O O O O Si O O O O Si O O O O O O O O O O O O O O O O O O Hf Hf O O O O O O O O O Hf O O O O O O O O Hf O O O Hf O Hf O O Hf O Hf Hf Hf O O O Hf O O Hf Hf O O Hf O O Hf Hf O O O Hf Hf O O Hf Hf O Hf O O O O Hf Hf O O Hf O O Be Be Be Ga O O O Be O Ga O Be Be O O O O", "tags": "10111100011101110101110110100110100001000111000001010100100100000101011121111211211122212221211122121122112222222211222211212111121121211212122111111111111111111", "positions_angstrom": [[2.86, 6.559, 11.55], [4.583, 10.281, 6.268], [5.561, 5.929, 11.164], [9.12, 1.785, 12.683], [9.478, 8.397, 14.025], [8.235, 4.094, 10.296], [7.96, 3.932, 8.654], [3.571, 0.845, 5.51], [2.392, 4.998, 7.772], [4.362, 0.268, 12.334], [5.9, 6.794, 9.848], [8.539, 5.436, 11.277], [2.43, 1.911, 6.027], [3.104, 0.843, 11.5], [4.974, 2.85, 10.664], [3.03, 0.516, 9.917], [4.439, 0.126, 7.871], [1.784, 4.458, 13.665], [9.932, 1.533, 7.527], [10.031, 2.509, 13.808], [4.546, 0.797, 13.914], [4.43, 6.635, 12.059], [4.771, 2.489, 9.049], [0.962, 9.068, 11.572], [5.134, 4.445, 10.786], [3.667, 1.329, 8.673], [3.05, 6.328, 9.938], [2.744, 3.464, 5.599], [8.448, 7.494, 6.825], [8.933, 6.813, 14.04], [1.686, 0.03, 11.991], [3.612, 7.319, 6.555], [2.07, 5.433, 12.356], [7.721, 10.218, 6.087], [0.664, 5.128, 5.907], [2.115, 6.365, 8.604], [6.062, 6.389, 8.294], [2.982, 1.106, 14.251], [2.249, 4.91, 6.148], [8.604, 1.15, 8.38], [9.87, 1.815, 5.923], [3.557, 2.441, 11.428], [0.201, 8.808, 10.158], [8.858, 6.761, 10.412], [9.361, 3.34, 5.586], [0.924, 1.578, 5.458], [7.606, 2.42, 8.196], [9.434, 7.773, 8.103], [8.337, 8.736, 5.785], [10.03, 7.46, 9.529], [4.711, 6.505, 7.434], [6.3, 2.152, 11.253], [7.852, 10.403, 7.699], [5.241, 2.129, 14.52], [9.651, 4.77, 6.329], [9.295, 4.494, 7.902], [0.651, 6.344, 9.264], [6.132, 10.405, 5.742], [3.072, 6.178, 5.499], [9.601, 5.084, 12.34], [4.128, 8.732, 5.969], [7.008, 7.414, 7.519], [8.808, 6.131, 5.995], [6.715, 4.896, 8.283], [2.352, 7.602, 7.565], [10.319, 8.854, 12.679], [8.712, 0.802, 5.343], [2.154, 8.001, 11.708], [2.51, 1.845, 7.654], [8.856, 0.998, 9.95], [7.019, 5.83, 12.028], [5.437, 10.04, 14.434], [8.732, 1.572, 22.374], [3.275, 6.853, 18.2], [5.768, 1.483, 17.055], [3.099, 8.81, 14.379], [10.62, 1.402, 14.873], [8.702, 3.323, 20.419], [1.73, 3.287, 16.738], [9.882, 5.051, 18.768], [1.047, 8.558, 22.447], [1.664, 10.275, 16.55], [9.741, 6.769, 16.799], [2.118, 5.082, 18.467], [4.856, 5.06, 20.903], [8.736, 8.564, 22.383], [8.699, 10.312, 20.427], [4.704, 6.656, 16.771], [5.976, 3.314, 20.607], [3.486, 1.565, 22.385], [8.705, 6.822, 20.418], [4.609, 1.664, 18.755], [0.732, 6.817, 20.618], [3.11, 3.284, 18.285], [7.295, 1.57, 18.508], [7.33, 5.154, 18.116], [3.488, 8.556, 22.374], [7.446, 6.814, 22.0], [9.688, 10.306, 16.981], [10.112, 5.068, 20.905], [6.616, 10.131, 17.102], [8.183, 9.303, 14.166], [7.44, 3.318, 22.0], [3.453, 6.794, 20.425], [8.573, 6.742, 18.393], [0.523, 8.478, 17.139], [10.112, 8.563, 20.916], [3.446, 10.317, 20.429], [3.447, 3.305, 20.42], [3.486, 5.051, 22.38], [10.113, 1.566, 20.912], [1.045, 1.566, 22.442], [1.043, 5.066, 22.437], [7.444, 10.316, 22.008], [3.185, 10.364, 18.241], [1.787, 6.837, 16.777], [0.724, 3.316, 20.621], [2.197, 10.312, 22.017], [6.297, 8.561, 22.431], [0.725, 10.313, 20.634], [8.436, 3.271, 18.297], [5.68, 4.986, 16.968], [6.291, 5.065, 22.429], [5.963, 7.805, 14.2], [8.733, 5.072, 22.37], [0.672, 5.075, 16.982], [1.709, 10.126, 14.566], [1.99, 1.512, 18.477], [7.12, 3.092, 16.521], [2.196, 6.808, 22.01], [8.314, 10.25, 18.342], [4.67, 8.696, 18.668], [4.855, 1.565, 20.909], [9.838, 8.496, 18.808], [6.293, 1.571, 22.432], [9.801, 1.632, 18.771], [9.773, 3.351, 16.852], [4.864, 8.56, 20.907], [0.448, 1.606, 17.044], [5.971, 10.315, 20.623], [2.117, 8.611, 18.458], [2.196, 3.312, 22.008], [5.978, 6.81, 20.609], [4.627, 4.93, 18.736], [4.08, 3.113, 15.026], [7.725, 3.809, 15.272], [9.767, 5.254, 13.896], [7.092, 6.446, 13.981], [7.306, 8.278, 18.373], [9.027, 3.731, 14.407], [4.19, 0.338, 16.648], [5.996, 8.906, 17.889], [6.797, 5.08, 15.096], [8.086, 1.954, 11.268], [4.436, 3.355, 16.608], [4.597, 8.637, 14.38], [6.713, 9.186, 14.32], [0.88, 3.182, 13.155], [3.183, 4.08, 14.312], [0.182, 8.662, 15.068], [0.696, 5.22, 14.67]]}, "run_times": ["melt and quench of 2 cells with the learned potential PET-MAD, 64 runs (161 atoms): 1,880 to 5,848 s each on 4 vCPUs (AMD EPYC, Intel Xeon).", "r²SCAN relaxation, 127 runs (161 atoms): 128 to 845 s each on 16 vCPUs (AMD EPYC, Intel Xeon).", "HSE06 single point, 4 runs (161 atoms): 317 to 617 s each on 16 vCPUs (AMD EPYC)."]}